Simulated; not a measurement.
{"formula": "Sr3GeO", "space_group": "Pm-3m", "property": "refractive index and optical absorption", "method": {"name": "r²SCAN+rVV10 by independent particles, moved to HSE06's gap, without excitons, local fields, phonons or spin–orbit coupling", "program": "dft"}, "caution": "Some of these results are doubtful; see the notes after them.", "structure": {"cell": {"a": 5.022}, "sites": [["Sr", "3c", 0, 0.5, 0.5], ["Ge", "1a", 0, 0, 0], ["O", "1b", 0.5, 0.5, 0.5]], "relaxed_in": "r²SCAN+rVV10", "starting_structure": "a calculated one from the Open Quantum Materials Database"}, "values": {"refractive_index_at_589_nm": null, "onset_of_direct_absorption_at_1_per_μm_eV": null}, "ground_state": {"method": "r²SCAN+rVV10", "program": "dft", "energy_above_hull_meV_per_atom": 13, "magnetic_order": "none"}, "notes_on_the_results": {"notes": ["The unshifted direct gap is under 0.15 eV. The dipoles grow as one over that gap, and a shift doesn't shrink them, so the absorption near the edge can be far too high. So none of the figures in these notes is given as a value.", "Optical spectrum by independent particles, in the DFT code with r²SCAN+rVV10, without excitons, local fields, phonons or spin–orbit coupling. Every transition is moved up by 0.16 eV, which makes the least direct gap 0.24 eV, as in HSE06. That is also its band gap.", "The transition across r²SCAN+rVV10's least direct gap, at Γ, is allowed: its Kane energy 2|p|²/m is 3.77 eV, as a mean over polarisations. Both ends of the gap are degenerate there, and the Kane energy is for one state at one end, summed over those at the other. If their numbers differ, that one state is at the end with fewer.", "Averaged over polarisations, absorption reaches 1 per μm (10⁴ cm⁻¹) at 0.24 eV, which is at the band gap of 0.24 eV, and 10 per μm at 1.00 eV. At 589 nm (2.10 eV) it is 29 per μm.", "Up to 7 eV, the mean ε₂ has peaks of 8.9 at 0.4 eV, 11 at 3.5 eV and 7.0 at 4.8 eV.", "With the ions held, the mean permittivity is 19.28 in the static limit, for a long-wave index of 4.39. At 589 nm the refractive index is 3.14. That photon's energy lies above the direct gap, so the index there is the real part of a complex one, and can change fast with the wavelength. The index doesn't rise from 656 nm to 486, where it is 3.22 and 3.22, so it has no Abbe number.", "Sunlight (AM1.5G) offers 69.0 mA/cm² above the band gap of 0.24 eV, of which a film 500 nm thick on a mirror, with no reflection at its front, absorbs 68.9. With only the radiative loss of a perfect absorber with that gap, the film's efficiency would be 2.6%.", "The shift exceeds the gap that it corrects, so the strength of the absorption near the edge is uncertain.", "The remaining notes are on the crystal's structure and ground state.", "The crystal lies 13 meV per atom above another structure of this formula, a measured one (COD 1535973) in space group Pnma.", "In r²SCAN+rVV10, a gap as narrow as this crystal's is often half the real one, or less."], "on_the_method": {"known_error": "Our tests don't cover a spectrum that fails its checks."}}, "run_times": {"this_property": ["HSE06 single point (5 atoms, 108 k-points): 8 s on 16 vCPUs (AMD EPYC).", "HSE06 single point with band energies, 3 runs (5 atoms, 108 k-points, bands at 2 k-points): 10 to 11 s each on 16 vCPUs (AMD EPYC), summing to 32 s.", "r²SCAN+rVV10 single point with independent-particle optics, 2 runs (5 atoms, 500 k-points): 11 s (1 k-point for the optics, 23 empty bands) and 2.6 min (39 empty bands) on 4 vCPUs (AMD EPYC).", "Together these used 22 vCPU-minutes."]}}